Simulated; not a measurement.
{"formula": "CaScAl4", "space_group": "F-43m", "property": "optical response and colour of a metal", "method": {"name": "r²SCAN", "program": "dft", "known_error": "In our tests on 21 metals, its reflectance near 633 nm missed the measured one by 4 percentage points in the median, but by 19 to 28 in copper, TiN and AuAl₂, and in an earlier test by 38 in VN."}, "notes": ["The spectrum is that of independent particles, without local fields or spin–orbit coupling. The free electrons' damping isn't calculated, but taken as 0.1 eV. The transitions between bands are smeared by 0.1 eV, and their lifetimes, which would smooth peaks and dips, are left out.", "A reflectance is a flat surface's at normal incidence, and the colour is that of its mirror reflection in daylight. They and ε are means over polarisations. The film is free-standing and has that mean ε, and the sunlight is AM1.5G. The sphere is far smaller than the wavelength, and a value for a range is a mean over photon energy.", "The lowest plasmon is taken as the first energy at which ε₁ rises through zero with an ε₂ under 2, or under 5 if that zero is sharp. The strongest peak of energy loss can lie far higher. Over 8 eV ε₁ often grazes zero, so the plasmon can be many eV wide, and another zero could have counted. Its energy hasn't been tested against measurement."], "structure": {"cell": {"a": 7.761}, "sites": [["Ca", "4a", 0, 0, 0], ["Sc", "4c", 0.25, 0.25, 0.25], ["Al", "16e", 0.6246, 0.6246, 0.6246]], "relaxed_in": "r²SCAN", "starting_structure": "a calculated one from the Alexandria database"}, "values": {"unscreened_plasma_energy_of_free_electrons_eV": 4.52, "lowest_plasmon_eV": 14.11, "interband_onset_eV": null, "reflectance_percent": {"450 nm": 55, "550 nm": 66, "633 nm": 55, "650 nm": 54}, "permittivity_at_633_nm": {"ε1": 9.7, "ε2": 28}, "interband_ε2": {"0.5 eV": 86, "0.75 eV": 45, "1 eV": 23, "1.25 eV": 18, "1.5 eV": 17, "2 eV": 30, "3 eV": 17, "5 eV": 6.9}, "colour_CIELAB": {"L*": 83, "a*": -7, "b*": 5, "C*": 9}, "sunlight_absorbed_by_an_opaque_piece_percent": 39, "daylight_through_a_10_nm_film_percent": 14, "absorption_of_a_small_sphere_in_water_um2_per_um3": {"400 to 700 nm": 12, "700 to 1350 nm": 6.1}, "mean_interband_ε2_from_800_to_2500_nm": 33}, "ground_state": {"method": "r²SCAN", "program": "dft", "energy_above_hull_meV_per_atom": 45, "magnetic_order": "none"}, "notes_on_the_results": {"notes": ["The mean ε₁ first rises through zero at 1.38 eV, but with an ε₂ of 17 that is too damped to count as a plasmon. The lowest zero that is sharp, or has little loss, is the plasmon at 14.11 eV.", "Up to 8 eV, the mean ε₂ of the transitions between bands has a local peak of 37 at 2.1 eV. It is already over 1 at 0.3 eV, the lowest energy that is looked at, so no onset is given. A clear window, in which it stays under 1 just above the plasmon, is looked for only where the plasmon lies under 5 eV.", "Between 0.5 and 5 eV, a small sphere of it in water absorbs with its most prominent peak at 1.37 eV, where its cross-section for each volume is 8.3 μm² per μm³ and ε is −0.27 + 17i. By 5 eV that cross-section has risen further, to 57. The sphere's plasmon needs ε₁ near −3.5 and a small ε₂."]}, "run_times": {"this_property": ["r²SCAN single point with independent-particle optics (6 atoms, 8×8×8 k-mesh, 63 bands, k·p interpolation between the k-points): 25 s on 4 vCPUs (AMD EPYC)."]}}